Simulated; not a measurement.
{"film": "amorphous In–Ga–Zn oxide (In:Ga:Zn = 2:1:1)", "defect": "an oxygen vacancy", "method": "Plane-wave PAW DFT in VASP 6.6.1, with the potentials In_d, Ga_d_GW, Zn, O and H, at 450 eV, in a periodic amorphous cell of about 72 metal atoms, made self-consistent at the one k-point (¼, ¼, ¼). Each run begins with a rough one in PBEsol, which in a charged cell gives a BRMIX warning, as it starts from neutral atoms. Every run is a single point at a structure that r²SCAN relaxed in our DFT code, in a cell that a learned potential had quenched. A defect's structure is a minimum from a search about one site. It needn't be the lowest there, nor its charge the stable one. The cell has one defect for about 100 O, and a uniform background cancels any charge. Its O are matched to the perfect film's by the least movement, which also names any vacant site, and a distance from the defect is from the nearest of that site and its H. r²SCAN and LAK are meta-GGAs, and HSE06 is a screened hybrid. A shift is a core electron's binding energy, as XPS sees it, less its element's mean in the perfect cell. An initial-state shift has no hole, and is that of the depth of r²SCAN's 1s level, for the metals too. A shift with the hole comes from the cost in total energy of taking an electron from one atom's O 1s, In 3d, Ga 2p or Zn 2p shell and out of the cell, while the valence electrons relax, without spin, and the atoms and the other core electrons are held. That cost less the 1s level's depth is set against its mean over eight O, or two atoms of that metal, drawn at random from the perfect cell, and the difference is added to the initial-state shift. A defect's cell is aligned with the perfect one on the levels of the half of the atoms that lie furthest from the defect. The atoms described are any hydroxyl's O, the nearest metal to any H on metal and, where electrons are trapped, the nearby metal or pair of metals whose spheres gain most s electrons in r²SCAN. Beside an H, those must also match the metals that hold the electrons in our DFT code. If that leaves no O or no metal, the most changed one is added, which is that within 4 Å whose 1s level the defect moves most, up or down. In, Ga and Zn count as bonded to O within 2.65, 2.35 and 2.5 Å, and to H within 2.45, 2.2 and 2.25, and H to O within 1.3.", "film's_making": "The film is modelled by 8 cubic, periodic and stoichiometric cells of 171 atoms, with no surface and no hydrogen of their own. A learned potential cooled each from a melt, at 10 K/ps from 1,900 to 700 K, at no pressure. r²SCAN relaxed the cells to zero pressure, though a cube keeps a shear stress of about 1 GPa, and aged them: it put a vacancy (neutral, and +2) or a proton at each O, or a hydride beside each metal atom, relaxed, undid that and relaxed again, and kept any form that was over 0.04 eV lower with no O–O or metal–metal bond. A wider search can still find lower ones. A sputtered or ALD film isn't made so, and its structure may differ.", "known_errors": "An initial-state shift can have the wrong sign beside a defect: in our first 450 or so defects, r²SCAN's hole added 0.4 to 1.0 eV at a hydroxyl, and took 0.3 to 1.0 eV from a metal with trapped electrons, 0.2 ± 0.1 from a hydride's metal and 0.1 ± 0.2 from an O beside a vacancy. Beside a charged defect that was alone, with no free carriers, the shifts would be roughly 0.2 eV higher for each positive charge and lower for each negative one, which can be 100% of them, and that isn't added. The few drawn atoms leave the zero of the shifts with a hole unsure by about 0.04 eV, or 8% of a shift of 0.5 eV. In five defects' cells, a cutoff of 600 eV or four k-points moved r²SCAN's shifts by at most 0.01 eV, or 2% of their mean size. Between gases, such shifts were within about 5% of those of PySCF with all electrons, though each metal had only two or three gases. No larger cell was tried, and no second code has repeated a film.", "lab_check": "Against hydroxyls' measured O 1s shifts in eight crystalline hydroxides and oxyhydroxides, r²SCAN's were 14% (0.16 eV) off on average, mostly too small, which passes our bar of 25%. LAK's and HSE06's were 12% off. In amorphous InGaZnO₄, ZnGa₂O₄ and ZnAl₂O₄, seven separations of O 1s from a metal's line, less the same in that metal's own oxide, were 92% (0.23 eV) off in r²SCAN, which misses that bar, though the sources themselves scatter by 0.1 to 0.3 eV. The shifts of metal–metal bonds in GaSe and InSe had the right sign and were 33% too small, but are too few for a test. No shift at a vacancy or a hydride was checked.", "series": "XPS shifts: oxygen vacancies in amorphous In–Ga–Zn oxide (In:Ga:Zn = 2:1:1)", "cell": {"name": "cell 4, site 132", "atoms_with_no_defect": "In36 Ga18 Zn18 O99", "side_Å": 13.0, "film's_density_g/cm³": 6.1}, "charge": "+2", "metals_about_the_vacant_site_in_the_perfect_film": "In2Zn", "atoms_within_4_Å_of_the_defect_or_described_below,_by_their_numbers_in_this_cell,_xyz_in_Å": "the vacant site: 0.00 0.00 0.00; In 14: -0.61 2.02 0.67; Zn 59: 1.67 -0.63 1.53; O 103: 0.82 1.01 1.98; In 31: 1.80 0.29 -1.58; O 152: -0.12 0.42 -2.42; O 165: 1.28 2.27 -0.49; O 132: 1.05 -2.33 0.98; O 138: -1.80 -2.02 0.75; O 113: 2.87 0.15 0.20; In 34: 0.44 -2.97 -0.88; O 86: -2.22 1.01 1.97; Zn 67: -0.53 -2.27 2.13; O 111: 1.79 -1.82 -2.03; Zn 64: 2.59 1.88 1.13; Ga 49: -0.84 -1.10 -3.17; O 83: -1.20 -2.55 -2.07; In 20: -3.36 -0.65 0.88; O 75: -2.00 3.06 -0.35", "about_this_form": ["The perfect film here is a lower form of the cell, to which the search for this defect led, though the drawn atoms are the first form's."], "atoms": [{"line": "O 1s of atom 152", "is": "the most changed O within 4 Å", "neighbours_(and_how_many_O_each_metal_has)": "Ga at 1.84 Å (4 O), Zn at 2.01 Å (4 O), In at 2.10 Å (5 O)", "from_the_defect_Å": 2.46, "in_the_perfect_film": "Ga at 1.81 Å (4 O), Zn at 1.93 Å (4 O), In at 2.12 Å (6 O)", "moved_from_there_Å": 0.3, "initial-state_shift_in_r²SCAN_eV": 0.17, "of_which_the_change_from_the_perfect_film_eV": 0.46, "shift_with_the_hole_eV": {"r²SCAN": 0.22, "LAK": 0.25, "HSE06": 0.23}}, {"line": "Zn 2p of atom 59", "is": "the most changed metal within 4 Å", "neighbours": "O at 1.89, 1.90, 1.95 and 1.98 Å; nearest metal Zn at 2.70 Å", "from_the_defect_Å": 2.35, "in_the_perfect_film": "O at 1.89, 1.90, 1.94 and 1.99 Å; nearest metal Zn at 2.76 Å", "moved_from_there_Å": 0.39, "initial-state_shift_in_r²SCAN_eV": 0.3, "of_which_the_change_from_the_perfect_film_eV": 0.38, "shift_with_the_hole_eV": {"r²SCAN": 0.13, "LAK": 0.1, "HSE06": 0.15}}], "other_atoms_within_4_Å": {"columns": "the atom (and its neighbours), its distance from the defect in Å, its initial-state shift in r²SCAN, and the change in that from the perfect film, in eV", "rows": ["In 14 (5 O) 2.21 0.26 0.26", "O 103 (In2Zn2) 2.37 0.42 0.24", "In 31 (5 O, was 6 O) 2.41 -0.07 0.19", "O 165 (In3Zn) 2.66 0.12 0.20", "O 132 (In2Zn2) 2.74 0.40 -0.08", "O 138 (In2Zn) 2.81 -0.19 0.01", "O 113 (In2Zn2) 2.88 -0.07 0.14", "In 34 (4 O) 3.13 0.28 -0.04", "O 86 (In4) 3.13 0.27 -0.08", "Zn 67 (4 O) 3.16 0.52 0.00", "O 111 (In2Ga) 3.26 -0.01 0.04", "Zn 64 (5 O, was 4 O) 3.40 0.40 0.04", "Ga 49 (4 O) 3.46 -0.16 0.00", "O 83 (In2Ga) 3.50 0.15 -0.08", "In 20 (5 O) 3.53 0.05 -0.22", "O 75 (In3) 3.68 -0.53 0.06"]}, "initial-state_shifts_in_r²SCAN_of_the_cell's_98_O": {"mean_change_from_the_perfect_film_of_the_10_within_4_Å_eV": 0.09, "greatest_eV": {"here": 0.91, "at_the_same_sites_in_the_perfect_film": 0.79}, "number_over_+0.8_eV": {"here": 2, "at_the_same_sites_in_the_perfect_film": 0}}, "rough_addition_to_the_shifts_beside_the_defect_if_it_were_alone,_with_no_background_or_free_carriers,_as_a_point_charge_in_the_film's_calculated_static_permittivity_eV": 0.37, "mean_seconds_for_one_hole_on_16_vCPUs,_with_the_last_two_starting_from_r²SCAN's_orbitals": {"the start in PBEsol": 215, "r²SCAN": 370, "LAK": 498, "HSE06": 3096}, "run_times": ["r²SCAN ground state, with core levels and field gradients, in VASP, 2 runs (170 to 171 atoms): 461 to 600 s each on 16 vCPUs (AMD EPYC).", "single points with a core hole in r²SCAN, then LAK, then HSE06, in VASP, 2 runs (170 atoms): 3,313 to 5,050 s each on 16 vCPUs (AMD EPYC, Intel Xeon).", "LAK ground state, with core levels and field gradients, in VASP (170 atoms): 728 s on 16 vCPUs (AMD EPYC).", "HSE06 ground state, with core levels and field gradients, in VASP (170 atoms): 3,854 s on 16 vCPUs (AMD EPYC)."]}